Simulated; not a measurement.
{"formula": "BiCoO(AsO4)", "space_group": "P-1", "property": "magnetic ground state among collinear orders", "method": {"name": "r²SCAN+U (U = 2.3 eV on Co)", "program": "dft", "known_error": "On oxides and halides with a U in our tests, it told rightly whether a magnet has a net moment or is an antiferromagnet in 158 of 184, missed measured ordered moments by 0.3 μB on average, and gave an order to 10 of 11 that really have none."}, "notes": ["The moments are spins alone, and a site's is that within a sphere whose radius is about 0.4 of its atom's shortest bond.", "The values with spin–orbit coupling rest on a further run, with no atom moved and the spins started along c. All the others leave it out.", "In our tests on oxides, the gap in r²SCAN with a U missed measured ones by 0.5 eV on average, and was about as often too wide as too narrow.", "With spin–orbit coupling a gap in r²SCAN+U is usually too narrow, so it needn't be nearer the real one than the gap without."], "caution": "Some of these results are doubtful; see the notes after them.", "values": {"magnetic_order": "antiferromagnetic", "kind_of_order_is_decided_in_this_method": true, "net_moment_μB_per_formula_unit": 0.0, "site_moments_μB": {"Co": [2.6, -2.6]}, "with_spin_orbit": {"sizes_of_spin_moments_μB": {"Co": 2.6}}, "without_it_on_the_same_k_points": {"sizes_of_spin_moments_μB": {"Co": 2.6}}, "list_of_orders": [{"order": "the ground state's order (spins opposed in all of the Co–Co pairs at 3.27 Å, none at 4.75 Å, none at 4.86 Å and all at 5.13 Å)", "energy_meV_per_magnetic_atom": -4.4}, {"order": "spins opposed in none of the Co–Co pairs at 3.27 Å, none at 4.75 Å, all at 4.86 Å and none at 5.13 Å", "energy_meV_per_magnetic_atom": -3.2}, {"order": "spins opposed in none of the Co–Co pairs at 3.27 Å, all at 4.75 Å, none at 4.86 Å and none at 5.13 Å", "energy_meV_per_magnetic_atom": -2.9}, {"order": "spins opposed in all of the Co–Co pairs at 3.27 Å, none at 4.75 Å, all at 4.86 Å and none at 5.13 Å", "energy_meV_per_magnetic_atom": -2.7}, {"order": "parallel spins", "energy_meV_per_magnetic_atom": 0}]}, "structure": {"cell": {"a": 5.268, "b": 6.842, "c": 6.867, "alpha": 110.15, "beta": 108.15, "gamma": 96.37}, "sites": [["Bi", "2i", 0.0898, 0.2612, 0.0279], ["Co", "2i", 0.3346, 0.8721, 0.7293], ["As", "2i", 0.3452, 0.3163, 0.6113], ["O", "2i", 0.0854, 0.2781, 0.3715], ["O", "2i", 0.2279, 0.1579, 0.7243], ["O", "2i", 0.2687, 1.0045, 0.0453], ["O", "2i", 0.3676, 0.7443, 0.4239], ["O", "2i", 0.4267, 0.5796, 0.7904]], "relaxed_in": "r²SCAN+U (U = 2.3 eV on Co)", "starting_structure": "a calculated one from the Materials Project"}, "ground_state": {"method": "r²SCAN+U", "program": "dft", "energy_above_hull_meV_per_atom": 0}, "notes_on_the_results": {"notes": ["By their coarse meshes of k-points, the list's energies can be several meV off.", "Spins are opposed in all of the Co–Co pairs at 3.27 Å. The spins form (0 1 −1) layers 1.6 to 4.0 Å apart, two up and two down.", "This is the lowest state found from 17 collinear starts. The list's distances and energies, per Co, are from rougher runs with fewer k-points, on the structure relaxed from parallel spins. With the full k-points, and relaxed only where that promised a gain, this state lies 4.2 meV per Co below parallel spins. The list leaves out further states, from −2.3 up.", "The electrons with a U may settle in several states, and this is the lowest that a search found in this cell.", "The ground state's band edges weren't searched for again with spin–orbit coupling, so its gap with that may be too wide."]}}